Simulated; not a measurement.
{"formula": "NiF2", "space_group": "P4_2/mnm", "property": "infrared spectrum", "method": {"name": "r²SCAN+U (U = 2.4 eV on Ni), from the harmonic vibrations at Γ and the Born charges, with those charges from Berry phases, and with the electronic permittivity in HSE06", "program": "dft", "known_error": "In our tests of r²SCAN on 200 measured infrared and Raman lines of 41 crystals, half of the frequencies were within 1.6% and nine in ten within 7%, soft ones worst, but no intensity was compared with a measurement; none of those tests was on a magnet."}, "notes": ["In our tests HSE06's electronic permittivity was 5% below the measured one in MnO, and 7 to 25% below PBEsol+U's in four oxides.", "By symmetry, the optical modes are A1g + B1g + B2g + Eg, seen in Raman spectra alone; A2u + 3Eu, seen in infrared spectra alone; and A2g + 2B1u, seen in neither.", "Only a few kinds of bond are examined in naming a mode's motion, so it may also stretch others.", "The magnetic order has less symmetry than the atoms, and the modes are averaged over its domains, so any splitting that it causes is left out.", "The lines are at their harmonic, transverse frequencies. Stability away from Γ wasn't calculated. Intensities are areas, averaged over directions and for a mole of the formula as it's written. A relative one has the largest as 100, and is null where symmetry forbids the line. Brackets give the direction of the field that is absorbed. Only the main shares of the kinetic energy are given.", "The remaining notes are on the crystal's structure and ground state.", "In our tests on five chlorides and bromides, the gap in r²SCAN with a U was up to 1.5 eV too narrow. We have tested no fluoride, whose gap may be several eV too narrow.", "r²SCAN+U can choose the wrong magnetic order, or give one to a crystal that really has none."], "values": {"infrared_active_lines": 4, "strongest_line_cm-1": 445, "its_intensity_km_per_mol": 317, "total_intensity_km_per_mol": 632, "highest_polar_longitudinal_frequency_cm-1": 556, "lines": [{"frequency_cm-1": 61, "symmetry": "B1g", "relative_intensity": null, "raman_active": true, "kinetic_energy": "F 100%"}, {"frequency_cm-1": 159, "symmetry": "B1u", "relative_intensity": null, "raman_active": false, "kinetic_energy": "Ni 78%, F 22%"}, {"frequency_cm-1": 224, "symmetry": "Eu (⊥ c)", "relative_intensity": 21, "raman_active": false, "kinetic_energy": "F 75%, Ni 25%"}, {"frequency_cm-1": 259, "symmetry": "A2g", "relative_intensity": null, "raman_active": false, "kinetic_energy": "F 100%"}, {"frequency_cm-1": 291, "symmetry": "Eu (⊥ c)", "relative_intensity": 7, "raman_active": false, "kinetic_energy": "Ni 95%"}, {"frequency_cm-1": 308, "symmetry": "Eg", "relative_intensity": null, "raman_active": true, "kinetic_energy": "F 100%"}, {"frequency_cm-1": 372, "symmetry": "A2u (∥ c)", "relative_intensity": 71, "raman_active": false, "kinetic_energy": "F 61%, Ni 39%", "motion": "stretches Ni–F"}, {"frequency_cm-1": 396, "symmetry": "B1u", "relative_intensity": null, "raman_active": false, "kinetic_energy": "F 78%, Ni 22%", "motion": "stretches Ni–F"}, {"frequency_cm-1": 413, "symmetry": "A1g", "relative_intensity": null, "raman_active": true, "kinetic_energy": "F 100%", "motion": "stretches Ni–F"}, {"frequency_cm-1": 445, "symmetry": "Eu (⊥ c)", "relative_intensity": 100, "raman_active": false, "kinetic_energy": "F 80%, Ni 20%", "motion": "stretches Ni–F"}, {"frequency_cm-1": 537, "symmetry": "B2g", "relative_intensity": null, "raman_active": true, "kinetic_energy": "F 100%", "motion": "stretches Ni–F"}]}, "structure": {"cell": {"a": 4.663, "c": 3.073}, "sites": [["Ni", "2a", 0, 0, 0], ["F", "4f", 0.303, 0.303, 0]], "relaxed_in": "r²SCAN+U (U = 2.4 eV on Ni)", "starting_structure": "a calculated one from the Materials Project"}, "ground_state": {"method": "r²SCAN+U", "program": "dft", "energy_above_hull_meV_per_atom": 0, "magnetic_order": "antiferromagnetic"}, "notes_on_the_results": {"notes": ["The Born charges, as means over directions and each element's atoms, are 2.15 for Ni and −1.08 for F. A line's dipole needn't follow from the mean Born charges, since their principal values run from −1.49 to −0.59 for F.", "The remaining notes are on the crystal's structure and ground state.", "The crystal's relaxation began in space group Pnnm with 6 atoms in the primitive cell, and ended within 0.03 Å of the higher symmetry of space group P4_2/mnm."]}, "run_times": {"this_property": ["r²SCAN+U finite-difference Γ-point phonons with their ground state (6 atoms, 128 k-points, spin-polarised): 2.0 min on 16 vCPUs (AMD EPYC).", "r²SCAN+U single point with Berry-phase polarisation, 7 runs (6 atoms, 200 k-points, spin-polarised): 23 to 70 s each on 4 vCPUs (AMD EPYC), summing to 5.7 min.", "HSE06 single point (6 atoms, 48 k-points, spin-polarised): 8 s on 16 vCPUs (AMD EPYC).", "HSE06 DFPT permittivity and Born charges with their ground state (6 atoms, 48 k-points, 192-point k-mesh for the field's response in a reduced basis, 768-point k-mesh for the sum of the electric susceptibility, 36-point k-mesh for the exact exchange in that response, spin-polarised): 18 min on 16 vCPUs (AMD EPYC).", "Together these used 5.7 vCPU-hours."]}}